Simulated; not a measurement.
{"formula": "Zn2InGa4", "space_group": "Immm", "property": "orbital make-up of the electronic states", "method": {"name": "r²SCAN, with Löwdin's projections of the states", "program": "our DFT code", "known_error": "In our tests on 61 crystals, our DFT code and VASP agreed within 0.05 eV on a centre and 1 point on a share nine times in ten, but another choice of orbitals often changes a share by 10 to 60% of itself, and typically moves a centre by 0.1 eV, or by 0.3 for an early metal's d and 0.7 for a metal's p."}, "notes": ["Our DFT code projects the states on free atoms' orbitals, made orthogonal by Löwdin's method, and our own script averages over energy, so counts and shares are approximate.", "A shell's centre is the mean energy of the middle 80% of its filled states, over all its element's atoms, and its marks are the means around their 10% and 90% points. Its count includes its share of the bonds, so a formally empty shell has one too.", "In our tests against measurement (in arXiv:1505.05245 and arXiv:2007.11150), r²SCAN put the d states of Zn and Cd 1.6 to 3.2 eV too high.", "Energies are from the Fermi level, and states are counted down to −17 eV. A shell may have gaps between its marks, so its centre is a mean and needn't be a level. Weight in a distant band can pull a mark far out, and the centre too.", "Densities of states are of both spins, and are converged to about 5%, except beside narrow peaks and in dips. Those at the Fermi level are averaged over about 0.1 eV, so beside a steep edge they take in its tail.", "The rest of the states lies in shells that aren't named, such as most elements' outer s, or in no orbital, as between the atoms. Most metals' empty p shells aren't projected on, so their neighbours' counts and shares take in part of that weight.", "These states are calculated without spin–orbit coupling, which would split In 5p."], "values": {"filled_shells": {"Zn 3d": {"electrons_per_atom": 10.0, "centre_eV": -7.78, "lower_mark_eV": -8.3, "upper_mark_eV": -7.3}, "In 5s": {"electrons_per_atom": 1.3, "centre_eV": -4.12, "lower_mark_eV": -8.8, "upper_mark_eV": -0.8}, "In 5p": {"electrons_per_atom": 1.5, "centre_eV": -4.61, "lower_mark_eV": -9.6, "upper_mark_eV": -0.7}, "Ga 4s": {"electrons_per_atom": 1.2, "centre_eV": -5.98, "lower_mark_eV": -10.0, "upper_mark_eV": -1.5}, "Ga 4p": {"electrons_per_atom": 2.3, "centre_eV": -3.92, "lower_mark_eV": -8.6, "upper_mark_eV": -0.7}}, "states_at_the_fermi_level_per_eV_per_atom": 0.37, "mean_states_per_eV_per_atom_in_ranges_from_the_fermi_level": {"−1.5 to 0 eV": 0.35, "−0.3 to 0 eV": 0.34, "0 to 0.3 eV": 0.36, "0 to 1.5 eV": 0.33}, "shares_at_the_fermi_level_percent": {"Ga 4p": 55, "Ga 4s": 13, "In 5p": 8, "In 5s": 7, "Zn 3d": 1, "the rest": 15}, "states_at_the_fermi_level_per_eV_per_atom_of_its_element": {"Zn 3d": 0.012, "In 5s": 0.19, "In 5p": 0.22, "Ga 4s": 0.082, "Ga 4p": 0.35}}, "structure": {"cell": {"a": 4.957, "b": 6.548, "c": 7.904}, "sites": [["Zn", "4e", 0.2498, 0, 0], ["In", "2c", 0.5, 0.5, 0], ["Ga", "8l", 0, 0.3023, 0.204]], "relaxed_in": "r²SCAN", "starting_structure": "a calculated one from the Alexandria database"}, "ground_state": {"method": "r²SCAN", "program": "our DFT code", "energy_above_hull_meV_per_atom": 92, "magnetic_order": "none"}, "notes_on_the_results": {"notes": ["Within 1.5 eV of the Fermi level the density of states, per eV and atom and averaged over about 0.1 eV, is highest (0.38) at +0.05 eV. Within 1.5 eV of the Fermi level it is lowest (0.29) at +0.70 eV.", "The remaining notes are on the crystal's structure and ground state.", "The crystal's relaxation began in space group C2/m with 7 atoms in the primitive cell, and ended within 0.03 Å of the higher symmetry of space group Immm."]}, "run_times": {"this_property": ["Our DFT code, r²SCAN single point with density of states (7 atoms, 441 k-points, 2,704-point k-mesh for the density of states): 27 s on 16 vCPUs (AMD EPYC)."]}}